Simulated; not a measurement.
{"formula": "HfBeB", "space_group": "P-6m2", "property": "optical response and colour of a metal", "method": {"name": "r²SCAN", "program": "dft", "known_error": "In our tests on 21 metals, its reflectance near 633 nm missed the measured one by 4 percentage points in the median, but by 19 to 28 in copper, TiN and AuAl₂, and in an earlier test by 38 in VN."}, "notes": ["The spectrum is that of independent particles, without local fields or spin–orbit coupling. The free electrons' damping isn't calculated, but taken as 0.1 eV. The transitions between bands are smeared by 0.1 eV, and their lifetimes, which would smooth peaks and dips, are left out.", "A reflectance is a flat surface's at normal incidence, and the colour is that of its mirror reflection in daylight. They and ε are means over polarisations. The film is free-standing and has that mean ε, and the sunlight is AM1.5G. The sphere is far smaller than the wavelength, and a value for a range is a mean over photon energy. The dip is the lowest clear local minimum from 390 to 750 nm, and its place is only rough.", "The lowest plasmon is taken as the first energy at which ε₁ rises through zero with an ε₂ under 2, or under 5 if that zero is sharp. The strongest peak of energy loss can lie far higher."], "values": {"unscreened_plasma_energy_of_free_electrons_eV": 6.02, "least_unscreened_plasma_energy_over_polarisations_eV": 5.72, "polarisation_of_plasmon_and_onset": "across c", "lowest_plasmon_eV": 2.7, "interband_onset_eV": null, "width_of_clear_window_above_plasmon_eV": 0.0, "reflectance_percent": {"450 nm": 24, "550 nm": 61, "633 nm": 62, "650 nm": 62}, "permittivity_at_633_nm": {"ε1": -6.9, "ε2": 13}, "dip_in_reflectance": {"wavelength_nm": 420, "reflectance_percent": 19}, "interband_ε2": {"0.5 eV": 3.1, "0.75 eV": 9.5, "1 eV": 16, "1.25 eV": 19, "1.5 eV": 18, "2 eV": 12, "3 eV": 3.7, "5 eV": 9.5}, "plasmonic_quality_−ε1/ε2_at_633_nm": 0.51, "colour_CIELAB": {"L*": 81, "a*": -7, "b*": 35, "C*": 36}, "sunlight_absorbed_by_an_opaque_piece_percent": 42, "daylight_through_a_10_nm_film_percent": 43, "width_of_hyperbolic_range_eV": 0.0, "absorption_of_a_small_sphere_in_water_um2_per_um3": {"400 to 700 nm": 29, "700 to 1350 nm": 7.1}, "mean_interband_ε2_from_800_to_2500_nm": 14}, "structure": {"cell": {"a": 3.371, "c": 3.427}, "sites": [["Hf", "1a", 0, 0, 0], ["Be", "1d", "1/3", "2/3", 0.5], ["B", "1f", "2/3", "1/3", 0.5]], "relaxed_in": "r²SCAN", "starting_structure": "a calculated one from the Alexandria database"}, "ground_state": {"method": "r²SCAN", "program": "dft", "energy_above_hull_meV_per_atom": 8, "magnetic_order": "none"}, "notes_on_the_results": {"notes": ["The free electrons' plasma energy is 6.02 eV (6.2 across c and 5.7 along c). The plasmon is given for light polarised across c, since no other principal axis has a lower one. With the transitions between bands, the lowest plasmon lies at 2.70 eV, where that polarisation's ε₁ rises through zero and ε₂, with the free electrons' part, is 2.8. With such a loss a zero counts only if its width is under a fifth of its energy, and this one's width is 0.45 eV. By axis, the lowest plasmons are: 2.70 eV across c and none under 8 eV (a zero at 1.64 eV is too damped) along c.", "Up to 8 eV, the mean ε₂ of the transitions between bands has local peaks of 19 at 1.2 eV and 10 at 4.8 eV. For light polarised across c, the ε₂ of the transitions between bands is already over 1 at 0.3 eV, the lowest energy that is looked at, so no onset is given. It is over 1 at the plasmon, so no clear window, in which it would stay under 1, opens there.", "At 633 nm, by axis, ε is −10 + 11i across c and −0.58 + 18i along c. Depending on the polarisation, it reflects 67% across c and 52% along c, a contrast of 15 points.", "Between 0.5 and 5 eV, a small sphere of it in water absorbs with its most prominent peak at 2.47 eV, where its cross-section for each volume is 53 μm² per μm³ and ε is −2.7 + 3.8i for the polarisation that absorbs most. The sphere's plasmon needs ε₁ near −3.5 and a small ε₂.", "From 1.65 eV to 1.92 eV, ε₁ is negative for one polarisation and positive for another, and that is the widest of several such stretches. But to count as hyperbolic it has to be larger in size than ε₂ in both, and no such range is 0.05 eV wide. Within that stretch it comes nearest at 1.76 eV, where ε is −11 + 17i across c and 1.5 + 16i along c."]}, "run_times": {"this_property": ["r²SCAN single point with independent-particle optics (3 atoms, 13×13×13 k-mesh, 33 bands, k·p interpolation between the k-points): 29 s on 4 vCPUs (Intel Xeon)."]}}